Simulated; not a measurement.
{"formula": "Ba3LaIn4", "space_group": "P4/mmm", "property": "electric field gradients and quadrupole couplings", "method": {"name": "r²SCAN", "program": "dft", "known_error": "These runs use the DFT code's usual PAW data, as the ground state did."}, "notes": ["The gradients are for atoms at rest. Vzz is the tensor's principal value of largest size. A coupling is the size of eQVzz/h, for the isotope's tabulated quadrupole moment Q (Stone, IAEA, INDC(NDS)-0833, 2021). A site's number counts its element's sites in the structure's order.", "Spin–orbit coupling is left out, which can move the gradients at and beside In. In our tests it moved some heavy elements' by next to nothing, and Bi's in Bi₂Se₃ by over half.", "The gradients are those of the magnetic state, whose order, uneven filling of the orbitals or slight distortion can give a site a gradient or an asymmetry that the structure's symmetry forbids. Where it makes a site's atoms differ, the largest is given. An NQR line leaves out the hyperfine field of that order, which would split it."], "caution": "Some of these results are doubtful; see the notes after them.", "structure": {"cell": {"a": 4.185, "c": 16.814}, "sites": [["Ba", "1a", 0, 0, 0], ["Ba", "2g", 0, 0, 0.2609], ["La", "1b", 0, 0, 0.5], ["In", "2h", 0.5, 0.5, 0.128], ["In", "2h", 0.5, 0.5, 0.3977]], "relaxed_in": "r²SCAN", "starting_structure": "a calculated one from the Alexandria database"}, "values": {"sites": {"Ba1": {"Vzz_1e21_V_per_m2": -0.73, "asymmetry": 0.0, "isotope": "137Ba", "quadrupole_coupling_size_MHz": 4.14, "highest_NQR_line_MHz": 2.07}, "Ba2": {"Vzz_1e21_V_per_m2": -2.89, "asymmetry": 0.0, "isotope": "137Ba", "quadrupole_coupling_size_MHz": 16.5, "highest_NQR_line_MHz": 8.24}, "La": {"Vzz_1e21_V_per_m2": 10.6, "asymmetry": 0.0, "isotope": "139La", "quadrupole_coupling_size_MHz": 52.6, "highest_NQR_line_MHz": 11.3}, "In1": {"Vzz_1e21_V_per_m2": -1.42, "asymmetry": 0.0, "Vzz_axis": "along c", "isotope": "115In", "quadrupole_coupling_size_MHz": 26.5, "highest_NQR_line_MHz": 4.42}, "In2": {"Vzz_1e21_V_per_m2": 2.13, "asymmetry": 0.0, "Vzz_axis": "along c (towards a neighbouring In)", "isotope": "115In", "quadrupole_coupling_size_MHz": 39.7, "highest_NQR_line_MHz": 6.61}}}, "ground_state": {"method": "r²SCAN", "program": "dft", "energy_above_hull_meV_per_atom": 50, "magnetic_order": "antiferromagnetic"}, "notes_on_the_results": {"notes": ["At In1, a coarser mesh of k-points changes the gradient by 6%.", "By Löwdin's projections in the DFT code, In1's p orbital along the axis of Vzz holds 0.69 electrons, and the two across it 0.66 each on average; In2's p orbital along the axis of Vzz holds 0.67 electrons, and the two across it 0.72 each on average. These counts move charge from anions to cations, so they compare only between sites with like neighbours, and to about 0.03 electron. In our tests an imbalance of under 0.2 electron followed the gradient poorly.", "At Ba1, Ba2 and La, a coarser mesh of k-points may change the gradient by up to a quarter, or by 0.04 × 10²¹ V/m² where it is small.", "The remaining notes are on the crystal's structure and ground state.", "Only some starts reach its moments, and DFT often gives such a metal moments that the real one lacks, so this one's may not be real."]}, "run_times": {"this_property": ["r²SCAN single point with electric field gradients (16 atoms, 324 k-points, spin-polarised): 71 s on 16 vCPUs (Intel Xeon).", "r²SCAN single point with electric field gradients on a coarser k-mesh as a check (16 atoms, 144 k-points, spin-polarised): 5.9 min on 4 vCPUs (Intel Xeon).", "r²SCAN single point, 2 runs (16 atoms, 144 k-points, spin-polarised): 1.9 to 2.0 min each on 16 vCPUs (AMD EPYC).", "Together these used 1.7 vCPU-hours."]}}